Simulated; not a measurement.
{"formula": "Cs3SrPb2Cl9", "space_group": "P-3m1", "property": "effective masses", "method": {"name": "r²SCAN+rVV10 without spin–orbit coupling or phonons, as the bare bands' conductivity masses, averaged over each edge's carriers at 300 K", "program": "The DFT code and BoltzTraP2 26.3.1", "known_error": "Without spin–orbit coupling, masses in compounds of Tl, Pb, Bi, Po or At can be far off, and in our tests on two lead chalcogenides were about four times the measured ones or more."}, "notes": ["A carrier's mass is the harmonic mean over directions.", "The distance to the next band is the least at one k-point, among the states within 0.1 eV of the edge.", "Spin–orbit coupling on its heavy atoms can change the masses markedly.", "The remaining notes are on the crystal's structure and ground state.", "Without spin–orbit coupling, the gap in r²SCAN+rVV10 of a halide of Tl or Pb is typically about 10% too narrow.", "With spin–orbit coupling a gap in r²SCAN+rVV10 is usually too narrow, so it needn't be nearer the real one than the gap without."], "values": {"electron_mass_mₑ": 0.67, "electron_masses_by_direction_mₑ": {"in the ab plane": 0.54, "along c": 1.2}, "electron_density_of_states_mass_mₑ": 0.62, "effective_density_of_conduction_states_at_300_K_per_cm3": 1.2e+19, "conduction_bottom_at": "Γ", "distance_to_the_next_conduction_band_eV": 0.11, "hole_mass_mₑ": 0.67, "hole_masses_by_direction_mₑ": {"in the ab plane": 0.66, "along c": 0.67}, "hole_density_of_states_mass_mₑ": 0.62, "effective_density_of_valence_states_at_300_K_per_cm3": 1.2e+19, "valence_top_at": "Γ", "distance_to_the_next_valence_band_eV": 1.47}, "structure": {"cell": {"a": 7.964, "c": 9.756}, "sites": [["Cs", "1a", 0, 0, 0], ["Cs", "2d", "1/3", "2/3", 0.329], ["Sr", "1b", 0, 0, 0.5], ["Pb", "2d", "1/3", "2/3", 0.8328], ["Cl", "3e", 0.5, 0, 0], ["Cl", "6i", 0.166, 0.834, 0.6667]], "relaxed_in": "r²SCAN+rVV10", "starting_structure": "a calculated one from the Alexandria database"}, "ground_state": {"method": "r²SCAN+rVV10", "program": "dft", "energy_above_hull_meV_per_atom": 36, "magnetic_order": "none"}, "run_times": {"this_property": ["r²SCAN+rVV10 single point with band energies, 5 runs (15 atoms, 18 k-points): from 9 s (bands at 20 k-points) to 46 s (bands at 320 k-points) on 16 vCPUs (Intel Xeon), summing to 1.9 min.", "BoltzTraP2, band interpolation and Boltzmann transport (15 atoms, 4 bands, 130 irreducible k-points): 4 s on 4 vCPUs (AMD EPYC).", "Together these used 30 vCPU-minutes."]}}